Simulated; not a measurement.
{"formula": "CdAl2Te4", "space_group": "I-4", "property": "point defect", "of": {"defect": "Cd on Al's site", "site": ["Al", "2c", 0, 0.5, 0.25]}, "method": {"name": "r²SCAN+rVV10 supercell at one k-point, searched from several starting structures in PBEsol, corrected for its size, and set against HSE06's band edges", "program": "VASP 6.6.1, with our DFT code for the band edges and the permittivity, and pydefect 0.10.1 for the correction", "known_error": "This sort of defect wasn't checked systematically, but donors' levels deeper than 0.1 eV were 0.4 eV from measured ones on average, and anion vacancies' 0.6 eV, and localised holes were up to 0.8 eV too deep; formation energies were 0.5 eV off for Schottky and Frenkel pairs, nearly all in halides, and a like calculation of neutral oxygen vacancies was 0.8 eV off."}, "notes": ["The remaining notes are on the crystal's structure and ground state.", "The gap in r²SCAN+rVV10 is typically 20 to 30% too narrow, by our tests.", "With spin–orbit coupling a gap in r²SCAN+rVV10 is usually too narrow, so it needn't be nearer the real one than the gap without."], "caution": "Some of these results are doubtful; see the notes after them.", "structure": {"cell": {"a": 6.193, "c": 11.782}, "sites": [["Cd", "2a", 0, 0, 0], ["Al", "2b", 0, 0, 0.5], ["Al", "2c", 0, 0.5, 0.25], ["Te", "8g", 0.2261, 0.2455, 0.6378]], "relaxed_in": "r²SCAN+rVV10", "starting_structure": "a calculated one from the Materials Project"}, "values": {"host_band_gap_eV": 2.57, "stable_charges": [0, -1], "further_charges_may_be_stable": true, "transition_levels": [{"charges": "0/-1", "above_valence_band_eV": 0.45, "below_conduction_band_eV": 2.12, "kind": "hole localised at the defect"}], "formation_energy_with_fermi_level_at_valence_band_top_eV": {"0": 0.89, "-1": 1.34}, "formation_energy_with_fermi_level_in_mid_gap_eV": 0.06, "growth_for_these_energies": {"favours_the_defect": "most", "chemical_potentials_from_elements_at_0_K_eV": {"Cd": -1.03, "Al": -1.42}, "in_equilibrium_with": ["elemental Te", "solid CdTe from the Materials Project"]}, "opposite_growth": {"chemical_potentials_from_elements_at_0_K_eV": {"Cd": -0.35, "Al": 0.0}, "in_equilibrium_with": ["elemental Al", "solid Al₇Te₁₀ from the Materials Project"], "adds_to_formation_energy_eV": 0.74}, "unpaired_electrons": {"0": 1, "-1": 0}, "capture_of_a_carrier": {"charge_before": 0, "captures": "electron", "zero_phonon_line_eV": 2.12, "relaxation_energy_eV": 0.26, "mean_phonon_energy_meV": 18, "huang_rhys_factor": 14.4, "classical_barrier_to_nonradiative_capture_eV": 3.38, "emission_peak_if_radiative_eV": 1.86, "emission_width_at_300_K_eV": 0.28}}, "ground_state": {"method": "r²SCAN+rVV10", "program": "our DFT code", "energy_above_hull_meV_per_atom": 0, "magnetic_order": "none"}, "notes_on_the_results": {"notes": ["Charges from +1 to −1 were calculated, in a supercell of 56 atoms whose images lie 12.4 Å apart. There, at one mean-value k-point, away from Γ, VASP relaxed nine defect structures with PBEsol, and then, with r²SCAN+rVV10, the best at each charge that the defect held. A relaxation stops, often at its first step in the second functional, once it is predicted to gain under 4 meV more in the first or 8 meV in the second, and that gain is counted. One that runs out of steps may have up to 50 meV left. The size correction (after Kumagai and Oba) uses a static permittivity of 9.5 to 9.6 by axis. Of two sites it is on the one that is lowest at a charge of −1, by 0.05 eV in PBEsol. Its other charges were started only there, and on another site its levels may differ.", "Aligned by the mean electrostatic potential, HSE06's valence-band top lies 0.25 eV below r²SCAN+rVV10's, and its conduction-band bottom 0.12 eV above r²SCAN+rVV10's, whose gap is 2.20 eV with the supercell's settings. These values leave out spin–orbit coupling, which narrows the ground state's gap by 0.26 eV. Unless it is said below, a deep level stays put while those edges move, so its depth changes by that edge's shift.", "At the level (0/−1) the hole is localised on a pair of Te that were 4.88 Å apart. Its energy is taken from the orbital that it empties, in the distorted cell with that orbital filled, since r²SCAN would spread it out, and moves with the valence-band top from r²SCAN to HSE06. It isn't known whether the defect can turn positive, since no starting structure put a second hole into the first one's distortion.", "At a charge of −1, it has 4 Te at 2.80 Å, where Al had 4 Te at 2.63 Å. At a charge of 0 the defect has the localised hole. It is shared by two Te, which close from 4.88 to 4.52 Å and hold 35% and 28% of its orbital.", "At a charge of 0 the defect can capture an electron from the conduction-band bottom, which frees 2.12 eV. The atoms then move, by 5.5 amu^½ Å in mass-weighted distance, and give 0.26 eV to phonons, so the emission peaks at 1.86 eV. Of that relaxation, 0.05 eV is the correction for the cell's size, mostly for the ions' polarisation beyond it. The motion and its forces are only those within the cell. By the forces that set off that motion, the phonons' mean energy is 18 meV, and so the Huang–Rhys factor is 14. That makes the band 0.16 eV wide at half its height in the cold, and 0.28 eV at 300 K. The two states' parabolas cross 3.4 eV up, which is the classical barrier to capture without light. Any error in HSE06's gap passes into these energies. Stiff modes rule the phonons' mean energy, so the Huang–Rhys factor is a lower bound. In our tests in GaN, this method's emission peaks were 0.15 to 0.9 eV too low.", "With the Fermi level less than 1.23 eV below the conduction-band bottom its energy is below zero, so it would form until it had pushed the Fermi level back.", "Only the nearest neighbours are listed, so longer bonds may be left out. HSE06 often makes so wide a gap too narrow, by a few tenths of an eV or, in the widest, by over 2 eV, so levels may lie further from one edge or both than is given, and one just inside the true gap may be missed. The edges' error also passes into the formation energies of charged states, and of those with a shallow or localised carrier."]}, "run_times": {"this_property": ["Our DFT code, r²SCAN single point, 2 runs (7 atoms): 9 s (4×4×4 k-mesh) and 17 s (200 k-points) on 4 vCPUs (AMD EPYC).", "Our DFT code, r²SCAN single point with band energies, 2 runs (7 atoms, 4×4×4 k-mesh): 11 s (bands at 26 k-points) and 18 s (bands at 62 k-points) on 4 vCPUs (AMD EPYC).", "Our DFT code, HSE06 single point with band energies (7 atoms, 4×4×4 k-mesh, bands at 2 k-points): 56 s on 16 vCPUs (AMD EPYC).", "Our DFT code, r²SCAN single point with band energies (7 atoms, 75 k-points, bands at 4 k-points): 9 s on 4 vCPUs (Intel Xeon 6975P-C).", "Our DFT code, r²SCAN DFPT Γ-point phonons, permittivity and Born charges with their ground state (7 atoms, 75 k-points, 7×7×7 k-mesh for the density and further k-points of its own for the field's response): 2.2 min on 4 vCPUs (AMD EPYC 9R45).", "pydefect, finite-size charge corrections, 12 runs: 2 to 4 s each on 4 vCPUs, summing to 31 s.", "Its runs, timed or not, include those on the perfect crystal, and any on an element, but not those behind its hull of competing phases."]}}